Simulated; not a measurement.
{"formula": "GaSnF5", "space_group": "C2/c", "property": "point defect", "of": {"defect": "Ga vacancy"}, "method": {"name": "r²SCAN supercell at one k-point, searched from several starting structures in PBEsol, corrected for its size, and set against HSE06's band edges", "program": "VASP 6.6.1, with our DFT code for the band edges and the permittivity, and pydefect 0.10.1 for the correction"}, "notes": ["Charges from +1 to −3 were calculated, in a supercell of 56 atoms whose images lie 9.5 Å apart. There, at one mean-value k-point, away from Γ, VASP relaxed 16 defect structures with PBEsol, and then, with r²SCAN, the best at each charge that the defect held. A relaxation stops, often at its first step in the second functional, once it is predicted to gain under 4 meV more in the first or 8 meV in the second, and that gain is counted. One that runs out of steps may have up to 50 meV left. The size correction (after Kumagai and Oba) uses a static permittivity of 8 to 25 by axis.", "The band edges are HSE06's, by our DFT code, 5.0 eV apart. Aligned by the mean electrostatic potential, HSE06's valence-band top lies 0.46 eV below r²SCAN's, and its conduction-band bottom 0.25 eV above r²SCAN's, whose gap is 4.24 eV with the supercell's settings. These values leave out spin–orbit coupling, which narrows the ground state's gap by 0.03 eV. Unless it is said below, a deep level stays put while those edges move, so its depth changes by that edge's shift.", "The remaining notes are on the crystal's structure and ground state.", "The gap of a halide in r²SCAN is typically 25 to 35% too narrow, by our tests."], "caution": "Some of these results are doubtful; see the notes after them.", "values": {"stable_charges": null, "transition_levels": null, "formation_energy_with_fermi_level_at_valence_band_top_eV": null, "formation_energy_with_fermi_level_in_mid_gap_eV": null}, "structure": {"cell": {"a": 7.309, "b": 7.459, "c": 7.27, "beta": 98.74}, "sites": [["Ga", "4a", 0, 0, 0], ["Sn", "4e", 0, 0.547, 0.25], ["F", "4e", 0, 0.0852, 0.25], ["F", "8f", 0.082, 0.2308, 0.5953], ["F", "8f", 0.2461, 0.0678, 0.0111]], "relaxed_in": "r²SCAN", "starting_structure": "a calculated one from the Alexandria database"}, "ground_state": {"method": "r²SCAN", "program": "our DFT code", "energy_above_hull_meV_per_atom": 20, "magnetic_order": "none"}, "notes_on_the_results": {"notes": ["The defect's levels aren't settled, since at a charge of −1 and −3 the whole cell rearranged. Started from the same rearrangement, the perfect supercell falls by 0.21 eV in PBEsol, so at the search's rough settings the crystal itself isn't stable.", "These further numbers aren't settled. States at a charge of −1 and −3 aren't counted, since the whole cell rearranged. If they are counted, then by r²SCAN's own states, at −1 and −3, (−1/−3) lies 1.91 eV above the valence-band top. A rearranged cell's energy may include the 0.21 eV that the perfect supercell gains too. The formation energy in mid-gap is then 2.19 eV, under the conditions of growth that favour the defect most.", "The remaining notes are on the crystal's structure and ground state.", "The crystal's relaxation moved far from the starting structure."], "on_the_method": {"known_error": "This sort of defect wasn't checked systematically, but donors' levels deeper than 0.1 eV were 0.4 eV from measured ones on average, and anion vacancies' 0.6 eV; formation energies were 0.5 eV off for Schottky and Frenkel pairs, nearly all in halides, and a like calculation of neutral oxygen vacancies was 0.8 eV off."}}, "run_times": {"this_property": ["Our DFT code, r²SCAN single point (14 atoms, 50 k-points): 7 s on 4 vCPUs (AMD EPYC).", "Our DFT code, HSE06 single point with band energies (14 atoms, 30 k-points, bands at 3 k-points): 49 s on 16 vCPUs (AMD EPYC).", "Our DFT code, r²SCAN single point with band energies (14 atoms, 96 k-points, bands at 4 k-points): 11 s on 4 vCPUs (Intel Xeon).", "Our DFT code, r²SCAN DFPT Γ-point phonons, permittivity and Born charges with their ground state (14 atoms, 50 k-points, further k-points of its own for the field's response): 25 s on 16 vCPUs (AMD EPYC).", "pydefect, finite-size charge corrections, 22 runs: 2 to 3 s each on 4 vCPUs (AMD EPYC), summing to 64 s.", "Its runs, timed or not, include those on the perfect crystal, and any on an element, but not those behind its hull of competing phases."]}}